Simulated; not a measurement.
{"formula": "KBiCu2S3", "space_group": "P-1", "property": "Bader charges", "method": {"name": "r²SCAN, with Bader's analysis of the density", "program": "our DFT code", "known_error": "In our tests on over 100 crystals, our DFT code's and VASP's mean charges of an element differed by 0.01 e in the median, and by about 0.3 e at most, in perchlorates, where our DFT code's match a calculation with all the electrons."}, "notes": ["Sites are numbered by element in the order of the structure's list, and are given only where an element's atoms differ by 0.05 e or more.", "A Bader charge is not an oxidation state: in a salt it's usually smaller, and in an alloy it also counts how the atoms share the space.", "Our own script averages the atoms' charges, and gives any maximum of the density on a bond between two like atoms of a non-metal or metalloid to those atoms.", "The values leave out spin–orbit coupling.", "The remaining notes are on the crystal's structure and ground state.", "r²SCAN puts Cu's and Ag's filled d levels too high, so such a compound's gap is typically 0.6 to 1.1 eV too narrow, and can close.", "With spin–orbit coupling a gap in r²SCAN is usually too narrow, so it needn't be nearer the real one than the gap without."], "caution": "The crystal's structure or ground state is in some doubt; see the notes after the results.", "structure": {"cell": {"a": 6.469, "b": 9.231, "c": 10.506, "alpha": 89.94, "beta": 90.67, "gamma": 90.91}, "sites": [["K", "2i", 0.1971, 0.4237, 0.1351], ["K", "2i", 0.298, 0.5663, 0.6255], ["Bi", "2i", 0.0328, 0.8164, 0.3519], ["Bi", "2i", 0.4678, 0.96, 0.8476], ["Cu", "2i", 0.0081, 0.8704, 0.6731], ["Cu", "2i", 0.0773, 0.8383, 0.0418], ["Cu", "2i", 0.4226, 0.1613, 0.5338], ["Cu", "2i", 0.4769, 0.2786, 0.8649], ["S", "2i", 0.1282, 0.0687, 0.1382], ["S", "2i", 0.1344, 0.3163, 0.8423], ["S", "2i", 0.1569, 0.2967, 0.4477], ["S", "2i", 0.3394, 0.9273, 0.6158], ["S", "2i", 0.3463, 0.714, 0.9484], ["S", "2i", 0.385, 0.6874, 0.3298]], "relaxed_in": "r²SCAN", "starting_structure": "a calculated one from the Materials Project"}, "values": {"mean_charges_e": {"K": 0.83, "Bi": 1.11, "Cu": 0.46, "S": -0.96}, "charges_of_unlike_sites_e": {"Bi1": 1.17, "Bi2": 1.06, "Cu1": 0.41, "Cu2": 0.5, "Cu3": 0.51, "Cu4": 0.42, "S1": -0.93, "S2": -0.96, "S3": -0.99, "S4": -0.91, "S5": -0.96, "S6": -0.98}, "mean_basin_volumes_Å3": {"K": 21.4, "Bi": 24.2, "Cu": 14.4, "S": 27.4}}, "ground_state": {"method": "r²SCAN", "program": "our DFT code", "energy_above_hull_meV_per_atom": 35, "magnetic_order": "none"}, "notes_on_the_results": {"notes": ["The remaining notes are on the crystal's structure and ground state.", "The ground state's band edges weren't searched for again with spin–orbit coupling, so its gap with that may be too wide."]}, "run_times": {"this_property": ["Our DFT code, r²SCAN single point with Bader charges (28 atoms, 60 k-points): 44 s on 16 vCPUs (AMD EPYC)."]}}